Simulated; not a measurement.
{"series": "Core levels after adsorption of SiF4 on α-Al₂O₃(0001)", "what_changes": "how the surface is ended", "about": "These values are gathered from the members' own records, and the series may have further members that aren't given here. A pair of members is compared in the methods that have both. The methods disagree on it if two put it in opposite orders, each by more than any stated margin, and it's otherwise too close to tell if one is within that margin. Signs are counted likewise. A percentage is null where the mean size is within the margin. Agreement between methods doesn't show that they're right.", "quantities": [{"quantity": "Si 2p3/2 binding energy from the clean face's vacuum level, in eV", "methods_and_checks": ["Plane-wave PAW DFT in VASP 6.6.1, as the difference of total energies with and without a core hole, corrected on a surface for the hole's periodic images. Each functional takes the same structure, which r²SCAN+rVV10 in our DFT code relaxed, mostly from a learned potential's proposal. Each element's binding energies are tied to one measured line, so the functionals' agreement on their size shows little, and it's their changes between members that test them. The runs have a frozen core, and on our test molecules r²SCAN's 2p shifts of Al, Si, P and S were on average 6 to 7% larger than all-electron PySCF's, by up to 0.6 eV, and some metals' were off by as large a share or more. A small shift whose initial- and final-state parts nearly cancel can be off by a larger one. A member with unlike atoms of an element gives the sort that its note names. Unless the quantity names an element, that atom can be of another element from one member to the next, as the one that binds comes first. Outside metals each face has its own zero, its vacuum level, so a change of binding energy between faces includes that of their potentials, and spectra wouldn't show it as it stands. Members can differ in their site and coverage, and their own records have the known errors."], "members": [{"member": "bare α-Al₂O₃(0001)", "note": "2p3/2 of Si in SiF4, bonded to 4 F, and to O of the surface; its own record has a doubt; its sort is unchecked against measurements", "r²SCAN": 109.96, "HSE06": 110.02, "PBEsol": 109.63}, {"member": "hydroxylated α-Al₂O₃(0001), with 15.3 bridging OH per nm²", "note": "2p3/2 of Si in SiF4, bonded to 4 F, and to O of the surface; its own record has a doubt; its sort is unchecked against measurements", "r²SCAN": 108.37, "HSE06": 108.41, "PBEsol": 108.07}], "agreement": {"margin": 0.1, "all methods": {"on_each_member's_sign": {"agree": 2, "disagree": 0}, "on_each_pair's_order": {"agree": 1, "disagree": 0}}, "HSE06 against r²SCAN": {"on_each_member's_sign": {"agree": 2, "disagree": 0}, "on_each_pair's_order": {"agree": 1, "disagree": 0}, "mean_difference": 0.05, "mean_absolute_difference_as_percent_of_the_mean_size": 0.0, "mean_absolute_difference_in_changes_between_members_as_percent_of_their_mean_size": 1.3}, "PBEsol against r²SCAN": {"on_each_member's_sign": {"agree": 2, "disagree": 0}, "on_each_pair's_order": {"agree": 1, "disagree": 0}, "mean_difference": -0.315, "mean_absolute_difference_as_percent_of_the_mean_size": 0.3, "mean_absolute_difference_in_changes_between_members_as_percent_of_their_mean_size": 1.9}}}, {"quantity": "shift from free SiF4's Si bonded to 4 F, in eV", "methods_and_checks": ["Plane-wave PAW DFT in VASP 6.6.1, as the difference of total energies with and without a core hole, corrected on a surface for the hole's periodic images. Each functional takes the same structure, which r²SCAN+rVV10 in our DFT code relaxed, mostly from a learned potential's proposal. Each element's binding energies are tied to one measured line, so the functionals' agreement on their size shows little, and it's their changes between members that test them. The runs have a frozen core, and on our test molecules r²SCAN's 2p shifts of Al, Si, P and S were on average 6 to 7% larger than all-electron PySCF's, by up to 0.6 eV, and some metals' were off by as large a share or more. A small shift whose initial- and final-state parts nearly cancel can be off by a larger one. A member with unlike atoms of an element gives the sort that its note names. Unless the quantity names an element, that atom can be of another element from one member to the next, as the one that binds comes first. Outside metals each face has its own zero, its vacuum level, so a change of binding energy between faces includes that of their potentials, and spectra wouldn't show it as it stands. Members can differ in their site and coverage, and their own records have the known errors."], "members": [{"member": "bare α-Al₂O₃(0001)", "note": "2p3/2 of Si in SiF4, bonded to 4 F, and to O of the surface; counted from free SiF4's Si bonded to 4 F; its own record has a doubt; its sort is unchecked against measurements", "r²SCAN": -1.92, "HSE06": -1.95, "PBEsol": -1.96}, {"member": "hydroxylated α-Al₂O₃(0001), with 15.3 bridging OH per nm²", "note": "2p3/2 of Si in SiF4, bonded to 4 F, and to O of the surface; counted from free SiF4's Si bonded to 4 F; its own record has a doubt; its sort is unchecked against measurements", "r²SCAN": -3.5, "HSE06": -3.57, "PBEsol": -3.53}], "agreement": {"margin": 0.1, "all methods": {"on_each_member's_sign": {"agree": 2, "disagree": 0}, "on_each_pair's_order": {"agree": 1, "disagree": 0}}, "HSE06 against r²SCAN": {"on_each_member's_sign": {"agree": 2, "disagree": 0}, "on_each_pair's_order": {"agree": 1, "disagree": 0}, "mean_difference": -0.05, "mean_absolute_difference_as_percent_of_the_mean_size": 1.8, "mean_absolute_difference_in_changes_between_members_as_percent_of_their_mean_size": 2.5}, "PBEsol against r²SCAN": {"on_each_member's_sign": {"agree": 2, "disagree": 0}, "on_each_pair's_order": {"agree": 1, "disagree": 0}, "mean_difference": -0.035, "mean_absolute_difference_as_percent_of_the_mean_size": 1.3, "mean_absolute_difference_in_changes_between_members_as_percent_of_their_mean_size": 0.6}}}, {"quantity": "F 1s binding energy from the clean face's vacuum level, in eV", "methods_and_checks": ["Plane-wave PAW DFT in VASP 6.6.1, as the difference of total energies with and without a core hole, corrected on a surface for the hole's periodic images. Each functional takes the same structure, which r²SCAN+rVV10 in our DFT code relaxed, mostly from a learned potential's proposal. Each element's binding energies are tied to one measured line, so the functionals' agreement on their size shows little, and it's their changes between members that test them. The runs have a frozen core, and on our test molecules r²SCAN's 2p shifts of Al, Si, P and S were on average 6 to 7% larger than all-electron PySCF's, by up to 0.6 eV, and some metals' were off by as large a share or more. A small shift whose initial- and final-state parts nearly cancel can be off by a larger one. A member with unlike atoms of an element gives the sort that its note names. Unless the quantity names an element, that atom can be of another element from one member to the next, as the one that binds comes first. Outside metals each face has its own zero, its vacuum level, so a change of binding energy between faces includes that of their potentials, and spectra wouldn't show it as it stands. Members can differ in their site and coverage, and their own records have the known errors."], "members": [{"member": "bare α-Al₂O₃(0001)", "note": "1s of F in SiF4, bonded to Si, and to Al of the surface; the mean of 1 at 692.15 and 1 at 692.75 in r²SCAN; its own record has a doubt; its sort is unchecked against measurements", "r²SCAN": 692.45, "HSE06": 692.35, "PBEsol": 692.38}, {"member": "hydroxylated α-Al₂O₃(0001), with 15.3 bridging OH per nm²", "note": "1s of F in SiF4, bonded to Si; its own record has a doubt; its sort is unchecked against measurements", "r²SCAN": 690.19, "HSE06": 690.09, "PBEsol": 690.21}], "agreement": {"margin": 0.1, "all methods": {"on_each_member's_sign": {"agree": 2, "disagree": 0}, "on_each_pair's_order": {"agree": 1, "disagree": 0}}, "HSE06 against r²SCAN": {"on_each_member's_sign": {"agree": 2, "disagree": 0}, "on_each_pair's_order": {"agree": 1, "disagree": 0}, "mean_difference": -0.1, "mean_absolute_difference_as_percent_of_the_mean_size": 0.0, "mean_absolute_difference_in_changes_between_members_as_percent_of_their_mean_size": 0.0}, "PBEsol against r²SCAN": {"on_each_member's_sign": {"agree": 2, "disagree": 0}, "on_each_pair's_order": {"agree": 1, "disagree": 0}, "mean_difference": -0.025, "mean_absolute_difference_as_percent_of_the_mean_size": 0.0, "mean_absolute_difference_in_changes_between_members_as_percent_of_their_mean_size": 4.0}}}, {"quantity": "shift from free SiF4's F bonded to Si, in eV", "methods_and_checks": ["Plane-wave PAW DFT in VASP 6.6.1, as the difference of total energies with and without a core hole, corrected on a surface for the hole's periodic images. Each functional takes the same structure, which r²SCAN+rVV10 in our DFT code relaxed, mostly from a learned potential's proposal. Each element's binding energies are tied to one measured line, so the functionals' agreement on their size shows little, and it's their changes between members that test them. The runs have a frozen core, and on our test molecules r²SCAN's 2p shifts of Al, Si, P and S were on average 6 to 7% larger than all-electron PySCF's, by up to 0.6 eV, and some metals' were off by as large a share or more. A small shift whose initial- and final-state parts nearly cancel can be off by a larger one. A member with unlike atoms of an element gives the sort that its note names. Unless the quantity names an element, that atom can be of another element from one member to the next, as the one that binds comes first. Outside metals each face has its own zero, its vacuum level, so a change of binding energy between faces includes that of their potentials, and spectra wouldn't show it as it stands. Members can differ in their site and coverage, and their own records have the known errors."], "members": [{"member": "bare α-Al₂O₃(0001)", "note": "1s of F in SiF4, bonded to Si, and to Al of the surface; the mean of 1 at -2.42 and 1 at -1.83 in r²SCAN; counted from free SiF4's F bonded to Si; its own record has a doubt; its sort is unchecked against measurements", "r²SCAN": -2.12, "HSE06": -2.21, "PBEsol": -2.15}, {"member": "hydroxylated α-Al₂O₃(0001), with 15.3 bridging OH per nm²", "note": "1s of F in SiF4, bonded to Si; counted from free SiF4's F bonded to Si; its own record has a doubt; its sort is unchecked against measurements", "r²SCAN": -4.38, "HSE06": -4.47, "PBEsol": -4.32}], "agreement": {"margin": 0.1, "all methods": {"on_each_member's_sign": {"agree": 2, "disagree": 0}, "on_each_pair's_order": {"agree": 1, "disagree": 0}}, "HSE06 against r²SCAN": {"on_each_member's_sign": {"agree": 2, "disagree": 0}, "on_each_pair's_order": {"agree": 1, "disagree": 0}, "mean_difference": -0.09, "mean_absolute_difference_as_percent_of_the_mean_size": 2.8, "mean_absolute_difference_in_changes_between_members_as_percent_of_their_mean_size": 0.0}, "PBEsol against r²SCAN": {"on_each_member's_sign": {"agree": 2, "disagree": 0}, "on_each_pair's_order": {"agree": 1, "disagree": 0}, "mean_difference": 0.015, "mean_absolute_difference_as_percent_of_the_mean_size": 1.4, "mean_absolute_difference_in_changes_between_members_as_percent_of_their_mean_size": 4.0}}}, {"quantity": "shift from the substrate's own line, of a surface atom that the species has changed, in eV", "methods_and_checks": ["Plane-wave PAW DFT in VASP 6.6.1, as the difference of total energies with and without a core hole, corrected on a surface for the hole's periodic images. Each functional takes the same structure, which r²SCAN+rVV10 in our DFT code relaxed, mostly from a learned potential's proposal. Each element's binding energies are tied to one measured line, so the functionals' agreement on their size shows little, and it's their changes between members that test them. The runs have a frozen core, and on our test molecules r²SCAN's 2p shifts of Al, Si, P and S were on average 6 to 7% larger than all-electron PySCF's, by up to 0.6 eV, and some metals' were off by as large a share or more. A small shift whose initial- and final-state parts nearly cancel can be off by a larger one. A member with unlike atoms of an element gives the sort that its note names. Unless the quantity names an element, that atom can be of another element from one member to the next, as the one that binds comes first. Outside metals each face has its own zero, its vacuum level, so a change of binding energy between faces includes that of their potentials, and spectra wouldn't show it as it stands. Members can differ in their site and coverage, and their own records have the known errors."], "members": [{"member": "bare α-Al₂O₃(0001)", "note": "1s of surface O bonded to 2 Al, and to Si of the species; its own record has a doubt; its sort is unchecked against measurements", "r²SCAN": 2.3, "HSE06": 2.35, "PBEsol": 2.19}, {"member": "hydroxylated α-Al₂O₃(0001), with 15.3 bridging OH per nm²", "note": "1s of surface O bonded to H and Al, and to Si of the species; its own record has a doubt; its sort is unchecked against measurements", "r²SCAN": 2.97, "HSE06": 3.0, "PBEsol": 2.79}], "agreement": {"margin": 0.1, "all methods": {"on_each_member's_sign": {"agree": 2, "disagree": 0}, "on_each_pair's_order": {"agree": 1, "disagree": 0}}, "HSE06 against r²SCAN": {"on_each_member's_sign": {"agree": 2, "disagree": 0}, "on_each_pair's_order": {"agree": 1, "disagree": 0}, "mean_difference": 0.04, "mean_absolute_difference_as_percent_of_the_mean_size": 1.5, "mean_absolute_difference_in_changes_between_members_as_percent_of_their_mean_size": 3.0}, "PBEsol against r²SCAN": {"on_each_member's_sign": {"agree": 2, "disagree": 0}, "on_each_pair's_order": {"agree": 1, "disagree": 0}, "mean_difference": -0.145, "mean_absolute_difference_as_percent_of_the_mean_size": 5.5, "mean_absolute_difference_in_changes_between_members_as_percent_of_their_mean_size": 10.4}}}]}